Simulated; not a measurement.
{"subject": "A step of wet etching: the Si–Ge bond of Si(GeH₃)(OH)₂–GeH₃, attacked in water by HF with HCl, with 3 further water molecules", "context": "The cluster is a free molecule that stands for one site of SiGe, with no lattice to hold it. The etchant is met in HF–HCl cleans. Clusters and etchants are crossed systematically, so this needn't be a workable etch, and one step's rate isn't a film's etch rate.", "cluster_smiles": "O[Si:1](O)([GeH3])[GeH3:2]", "etchant_smiles": "[FH:3].Cl", "numbered_atoms": "1 is the centre, 2 leaves it, and 3 or an atom like it attacks. Protons on N, O, S and halogens are free to move, so the names are of the starting forms.", "total_charge": 0, "method": {"search": "A learned potential (OrbMol-v2), with a correction for the solvent that we fitted to DFT, searched at random for the complexes, intermediates and saddles, with protons passing directly or by way of the other molecules. It kept only paths on which the named etchant breaks the named bond, though a water may bind the centre too, and which leave the cluster's other bonds whole. So an attack by another of the molecules, on another bond or on a capping group may be faster. Most of that search ran on a quicker network that we taught to copy the potential, which then refined the lowest. All structures are closed shells, so no path by way of radicals, or of the solid's own electrons and holes, was searched.", "structures_and_vibrations": "B3LYP-D4 in PySCF, in a C-PCM continuum of water with SMD's radii (but at least 2 Å for metals), then converged the lowest candidates, followed each saddle downhill to both its ends by relaxations in short steps, and gave the vibrations, by differences of its forces. Its basis is def2-SVP on H to F, and def2-TZVP on heavier atoms without the main groups' f functions, with diffuse functions on N, chalcogens and halogens. Every structure, vibration and energy here is from DFT or beyond. ", "energies": "Final energies are single points by PySCF, in the def2-TZVPD basis with density fitting, in SMD's continuum of water at 25 °C, with SMD18's radii for Br and I and at least 2 Å for each metal. Elements past Kr have def2's scalar-relativistic core potentials, and there is no other relativity, no spin–orbit coupling and no counterpoise correction. The second continuum is C-PCM, with 1.2 times the van der Waals radii (1.32 Å for H, and at least 2.4 Å for metals) and no surface tensions. The values in a vacuum are on the same structures. There most ions with two or more negative charges don't bind their last electrons, which only the basis holds in. CCSD(T) is a composite estimate of its basis limit in a vacuum, with ωB97M-V's solvation energy added: Hartree–Fock in quadruple zeta, MP2's correlation extrapolated from triple and quadruple zeta (both by PySCF), and Psi4's DLPNO-CCSD(T) less its local MP2 in triple zeta, with its normal cut-offs, but for a tight one on pairs and looser ones on triples. The bases are jun-cc-pV(n+d)Z for H, B to F and Al to Cl, cc-pwCVnZ for the d block, and aug-cc-pwCVnZ less its highest diffuse shell for the heavier p block, with core potentials from Cu on. The d block's outer cores and the heavier p block's d shells are correlated, and other cores are frozen. On 14 small reactions of ours, the local approximation was 0.014 eV (0.6% of their mean size) from canonical CCSD(T) on average, and at most 0.04 eV (3%), and bound every complex a little too weakly.", "charges_and_bond_orders": "Charges, Wiberg's bond orders (both in intrinsic atomic orbitals) and frontier levels are ωB97M-V's in SMD. Atoms are numbered by their lines in that point's own structure, and angles are in degrees.", "free_energies": "A free energy adds to each method's energy the zero-point and thermal terms of a rigid rotor and harmonic oscillator, with Grimme's free-rotor entropy for soft modes, at 1 mol/L. Each state is the lowest arrangement that was found for it, with no symmetry number or entropy of conformers, so values are for one bond. Changes of conformer and of hydrogen bonds, the moves of protons away from an intermediate's centre or within the reactants' and products' complexes, and a metal's uptake of water are all taken to be fast.", "barriers_and_rates": "The barrier is the largest rise in free energy along the path, from the separate reactants, their complex, or any intermediate that is reached before that rise's top. B3LYP-D4, with estimated thermal terms, judges which minima off the path are so reached. But where such a minimum seemed deep enough to raise the barrier, and its way in lay within about 30 kJ/mol of that top, ωB97M-V at 25 °C settles it for all methods. Every method's barrier is along the path that is lowest by ωB97M-V, which needn't be its own lowest. Rates are Eyring's, with no tunnelling or recrossing. The continuum is that of pure water at 25 °C at every temperature, which is a rough stand-in for a hot or concentrated bath, and its own entropy is counted in the energy. Bringing molecules together costs a gas's entropy here, so a barrier from the separate reactants probably grows too fast with temperature, by roughly 15 kJ/mol in 100 K, and these rates give no reliable activation energy."}, "known_errors": "These calculations missed their check against measurements, in every method. On 31 measured rates of molecules in water, ωB97M-V's barriers are 13 kJ/mol (17%) off on average, which is over a hundredfold in rate. It orders 49 of 53 clearly different pairs of molecules' rates rightly, but its differences are about as far off as the measured ones are large. Against 19 etch rates of Si, Ge and their compounds, each taken as one site's barrier, it's 27 kJ/mol (30%) off, and orders only 16 of 21 clear pairs rightly, so it doesn't predict selectivities. Its 22 activation energies are 30 kJ/mol (51%) too low on average. No molecule tested an oxidation, fluoride's attack on Si, or any bond of Si or Ge but Si–O, and nothing tested HfO₂, ZrO₂, a low-k film or any III–V compound but AlN. For bonds of Ge, ωB97M-V rightly makes SiGe slower than Si in TMAH, but with a barrier 40 kJ/mol (46%) too high. That of Ge in H₂O₂ is 57 (83%) too high, which wrongly makes it slower than Si there, though it really etches far faster. In our own tests, three new searches in place of the one, with an earlier and less thorough way of following them up, moved 102 barriers by 4 kJ/mol (6%) on average, 13 of them by over 10, and by at most 26. Converging and vibrating the structures again in a triple-zeta basis on every atom moved 21 smaller cases' barriers by 1.2 kJ/mol (1.4%) on average, and by at most 4. The forces leave out the grid's response. Adding it, on a finer grid, moved 34 structures' free energies by 0.3 kJ/mol on average (0.4% of a typical barrier), and by at most 3.", "separate_reactants": {"about": "The zero of every level is the cluster alone at 1 mol/L, and the etchant together with its waters at 1 mol/L, each in the continuum. That leaves out the coming together of Cl⁻, H₃O⁺ and HF from a dilute bath, whose free energy is +45 kJ/mol by ωB97M-V at 1 mol/L, from three waters round each.", "cluster": {"centre": "Si2", "centre's_charge": 1.14, "centre's_neighbours": [{"atoms": "Si2–Ge5", "group": "GeH₃, which leaves", "length_ang": 2.399, "bond_order": 0.91, "charge": 0.15}, {"atoms": "Si2–O1", "group": "OH", "length_ang": 1.664, "bond_order": 0.75, "charge": -0.91, "hydrogen_bonds_accepted": 0, "angle_from_the_leaving_atom": 110}, {"atoms": "Si2–O3", "group": "OH", "length_ang": 1.664, "bond_order": 0.75, "charge": -0.91, "hydrogen_bonds_accepted": 0, "angle_from_the_leaving_atom": 110}, {"atoms": "Si2–Ge4", "group": "GeH₃", "length_ang": 2.386, "bond_order": 0.94, "charge": 0.19, "angle_from_the_leaving_atom": 115}], "highest_filled_eV": -9.09, "lowest_empty_eV": 0.843}, "etchant_with_its_waters": {"molecules": "Cl⁻ + HF + H₃O⁺ + 2 H₂O", "highest_filled_eV": -9.801, "imaginary_modes_counted_as_real_per_cm": ["38i"]}}, "mechanism": "associative: the centre takes a new group, and the bond breaks afterwards", "lowest_path_found": [{"point": "the reactants' complex", "molecules": "Ge₂SiH₈O₂ + F⁻ + Cl⁻ + 2 H₃O⁺ + H₂O", "free_energy_at_25_C_kJ_per_mol": {"ωB97M-V": 19.0, "PBE0-D3(BJ)": 13.0, "r²SCAN-D4": 12.6, "LC-ωPBE-D3(BJ)": 19.6, "ωB97M-V in C-PCM": 19.3}, "energy_without_thermal_terms_by_ωB97M-V_kJ_per_mol": -47.9, "centre": "Si2", "centre's_charge": 1.13, "centre's_neighbours": [{"atoms": "Si2–Ge5", "group": "GeH₃, which leaves", "length_ang": 2.398, "bond_order": 0.92, "charge": 0.17}, {"atoms": "Si2–O1", "group": "OH", "length_ang": 1.68, "bond_order": 0.69, "charge": -0.87, "hydrogen_bonds_accepted": 1, "angle_from_the_leaving_atom": 109}, {"atoms": "Si2–O3", "group": "OH", "length_ang": 1.663, "bond_order": 0.75, "charge": -0.86, "hydrogen_bonds_accepted": 1, "angle_from_the_leaving_atom": 111}, {"atoms": "Si2–Ge4", "group": "GeH₃", "length_ang": 2.393, "bond_order": 0.93, "charge": 0.19, "angle_from_the_leaving_atom": 116}]}, {"point": "saddle 1", "what": "Between the two ends of its descents, Si2–F6 forms and H19 moves from F6 to O10.", "unstable_mode_per_cm": "196i", "that_mode_mostly_changes": ["Si2–F6", "F6–H19", "O10–H19"], "free_energy_at_25_C_kJ_per_mol": {"ωB97M-V": 47.0, "PBE0-D3(BJ)": 56.0, "r²SCAN-D4": 54.5, "LC-ωPBE-D3(BJ)": 51.5, "ωB97M-V in C-PCM": 52.6}, "energy_without_thermal_terms_by_ωB97M-V_kJ_per_mol": -10.5, "centre": "Si2", "centre's_charge": 1.08, "centre's_neighbours": [{"atoms": "Si2–Ge5", "group": "GeH₃, which leaves", "length_ang": 2.389, "bond_order": 0.93, "charge": 0.2}, {"atoms": "Si2–O1", "group": "OH₂", "length_ang": 1.835, "bond_order": 0.48, "charge": -0.72, "hydrogen_bonds_accepted": 0, "angle_from_the_leaving_atom": 97}, {"atoms": "Si2–O3", "group": "OH", "length_ang": 1.651, "bond_order": 0.79, "charge": -0.91, "hydrogen_bonds_accepted": 0, "angle_from_the_leaving_atom": 118}, {"atoms": "Si2–Ge4", "group": "GeH₃", "length_ang": 2.387, "bond_order": 0.94, "charge": 0.22, "angle_from_the_leaving_atom": 122}, {"atoms": "Si2–F6", "group": "F", "length_ang": 2.182, "bond_order": 0.2, "charge": -0.59, "hydrogen_bonds_accepted": 1, "angle_from_the_leaving_atom": 81}], "other_changing_bonds": [{"atoms": "F6–H19", "length_ang": 1.224, "bond_order": 0.33}, {"atoms": "O10–H19", "length_ang": 1.134, "bond_order": 0.49}], "other_imaginary_modes_counted_as_real_per_cm": ["9i"]}, {"point": "intermediate 1", "what": "an adduct", "molecules": "Ge₂SiH₉O₂F + Cl⁻ + H₃O⁺ + 2 H₂O", "free_energy_at_25_C_kJ_per_mol": {"ωB97M-V": 15.6, "PBE0-D3(BJ)": 24.7, "r²SCAN-D4": 23.1, "LC-ωPBE-D3(BJ)": 23.6, "ωB97M-V in C-PCM": 18.3}, "energy_without_thermal_terms_by_ωB97M-V_kJ_per_mol": -58.6, "centre": "Si2", "centre's_charge": 1.17, "centre's_neighbours": [{"atoms": "Si2–Ge5", "group": "GeH₃, which leaves", "length_ang": 2.4, "bond_order": 0.91, "charge": 0.17}, {"atoms": "Si2–O1", "group": "OH", "length_ang": 1.706, "bond_order": 0.66, "charge": -0.83, "hydrogen_bonds_accepted": 1, "angle_from_the_leaving_atom": 118}, {"atoms": "Si2–O3", "group": "OH₂", "length_ang": 2.028, "bond_order": 0.34, "charge": -0.73, "hydrogen_bonds_accepted": 0, "angle_from_the_leaving_atom": 87}, {"atoms": "Si2–Ge4", "group": "GeH₃", "length_ang": 2.396, "bond_order": 0.92, "charge": 0.17, "angle_from_the_leaving_atom": 123}, {"atoms": "Si2–F6", "group": "F", "length_ang": 1.717, "bond_order": 0.49, "charge": -0.65, "hydrogen_bonds_accepted": 0, "angle_from_the_leaving_atom": 95}], "imaginary_modes_counted_as_real_per_cm": ["6i"]}, {"point": "saddle 2", "what": "Between the two ends of its descents, H21 moves from O3 to O8 and H26 moves from O8 to O10.", "unstable_mode_per_cm": "415i", "that_mode_mostly_changes": ["O8–H26", "O10–H26"], "free_energy_at_25_C_kJ_per_mol": {"ωB97M-V": 56.7, "PBE0-D3(BJ)": 58.1, "r²SCAN-D4": 51.4, "LC-ωPBE-D3(BJ)": 60.4, "ωB97M-V in C-PCM": 68.0}, "energy_without_thermal_terms_by_ωB97M-V_kJ_per_mol": -14.5, "note": "By ωB97M-V, with the thermal terms, it lies under a neighbouring minimum, and so is no barrier from that side.", "centre": "Si2", "centre's_charge": 1.2, "centre's_neighbours": [{"atoms": "Si2–Ge5", "group": "GeH₃, which leaves", "length_ang": 2.403, "bond_order": 0.9, "charge": 0.15}, {"atoms": "Si2–O1", "group": "OH", "length_ang": 1.751, "bond_order": 0.59, "charge": -0.79, "hydrogen_bonds_accepted": 2, "angle_from_the_leaving_atom": 117}, {"atoms": "Si2–O3", "group": "OH", "length_ang": 1.789, "bond_order": 0.54, "charge": -0.88, "hydrogen_bonds_accepted": 1, "angle_from_the_leaving_atom": 94}, {"atoms": "Si2–Ge4", "group": "GeH₃", "length_ang": 2.402, "bond_order": 0.9, "charge": 0.15, "angle_from_the_leaving_atom": 125}, {"atoms": "Si2–F6", "group": "F", "length_ang": 1.773, "bond_order": 0.43, "charge": -0.67, "hydrogen_bonds_accepted": 0, "angle_from_the_leaving_atom": 89}], "other_changing_bonds": [{"atoms": "O3–H21", "length_ang": 1.564, "bond_order": 0.17}, {"atoms": "O8–H21", "length_ang": 1.023, "bond_order": 0.66}, {"atoms": "O8–H26", "length_ang": 1.258, "bond_order": 0.38}, {"atoms": "O10–H26", "length_ang": 1.167, "bond_order": 0.46}]}, {"point": "intermediate 2", "what": "an adduct", "molecules": "Ge₂SiH₈O₂F⁻ + Cl⁻ + 2 H₃O⁺ + H₂O", "free_energy_at_25_C_kJ_per_mol": {"ωB97M-V": 56.8, "PBE0-D3(BJ)": 59.0, "r²SCAN-D4": 50.6, "LC-ωPBE-D3(BJ)": 69.2, "ωB97M-V in C-PCM": 66.2}, "energy_without_thermal_terms_by_ωB97M-V_kJ_per_mol": -25.8, "centre": "Si2", "centre's_charge": 1.3, "centre's_neighbours": [{"atoms": "Si2–Ge5", "group": "GeH₃, which leaves", "length_ang": 2.522, "bond_order": 0.75, "charge": -0.02}, {"atoms": "Si2–O1", "group": "OH", "length_ang": 1.718, "bond_order": 0.65, "charge": -0.83, "hydrogen_bonds_accepted": 1, "angle_from_the_leaving_atom": 94}, {"atoms": "Si2–O3", "group": "OH", "length_ang": 1.717, "bond_order": 0.65, "charge": -0.83, "hydrogen_bonds_accepted": 1, "angle_from_the_leaving_atom": 94}, {"atoms": "Si2–Ge4", "group": "GeH₃", "length_ang": 2.421, "bond_order": 0.87, "charge": 0.14, "angle_from_the_leaving_atom": 94}, {"atoms": "Si2–F6", "group": "F", "length_ang": 1.759, "bond_order": 0.42, "charge": -0.62, "hydrogen_bonds_accepted": 1, "angle_from_the_leaving_atom": 180}]}, {"point": "saddle 3", "what": "Between the two ends of its descents, Si2–Ge5 breaks.", "unstable_mode_per_cm": "46i", "that_mode_mostly_changes": ["Si2–Ge5"], "free_energy_at_25_C_kJ_per_mol": {"ωB97M-V": 69.7, "PBE0-D3(BJ)": 78.0, "r²SCAN-D4": 72.0, "LC-ωPBE-D3(BJ)": 97.1, "ωB97M-V in C-PCM": 85.7}, "energy_without_thermal_terms_by_ωB97M-V_kJ_per_mol": -9.2, "centre": "Si2", "centre's_charge": 1.52, "centre's_neighbours": [{"atoms": "Si2–Ge5", "group": "GeH₃, which leaves", "length_ang": 3.268, "bond_order": 0.19, "charge": -0.36}, {"atoms": "Si2–O1", "group": "OH", "length_ang": 1.669, "bond_order": 0.7, "charge": -0.85, "hydrogen_bonds_accepted": 1, "angle_from_the_leaving_atom": 81}, {"atoms": "Si2–O3", "group": "OH", "length_ang": 1.668, "bond_order": 0.71, "charge": -0.84, "hydrogen_bonds_accepted": 1, "angle_from_the_leaving_atom": 76}, {"atoms": "Si2–Ge4", "group": "GeH₃", "length_ang": 2.375, "bond_order": 0.93, "charge": 0.2, "angle_from_the_leaving_atom": 81}, {"atoms": "Si2–F6", "group": "F", "length_ang": 1.642, "bond_order": 0.58, "charge": -0.59, "hydrogen_bonds_accepted": 1, "angle_from_the_leaving_atom": 172}]}, {"point": "intermediate 3", "what": "an intermediate with the bond broken and a new group on the centre", "molecules": "GeSiH₅O₂F + GeH₃⁻ + Cl⁻ + 2 H₃O⁺ + H₂O", "free_energy_at_25_C_kJ_per_mol": {"ωB97M-V": 56.4, "PBE0-D3(BJ)": 60.4, "r²SCAN-D4": 52.0, "LC-ωPBE-D3(BJ)": 80.9, "ωB97M-V in C-PCM": 68.9}, "energy_without_thermal_terms_by_ωB97M-V_kJ_per_mol": -14.5, "centre": "Si2", "centre's_charge": 1.6, "centre's_neighbours": [{"atoms": "Si2–Ge5", "group": "GeH₃, which leaves", "length_ang": 4.208, "bond_order": 0, "charge": -0.31}, {"atoms": "Si2–O1", "group": "OH", "length_ang": 1.631, "bond_order": 0.78, "charge": -0.88, "hydrogen_bonds_accepted": 1, "angle_from_the_leaving_atom": 42}, {"atoms": "Si2–O3", "group": "OH", "length_ang": 1.661, "bond_order": 0.69, "charge": -0.86, "hydrogen_bonds_accepted": 1, "angle_from_the_leaving_atom": 85}, {"atoms": "Si2–Ge4", "group": "GeH₃", "length_ang": 2.377, "bond_order": 0.92, "charge": 0.18, "angle_from_the_leaving_atom": 154}, {"atoms": "Si2–F6", "group": "F", "length_ang": 1.622, "bond_order": 0.62, "charge": -0.58, "hydrogen_bonds_accepted": 0, "angle_from_the_leaving_atom": 79}]}, {"point": "saddle 4", "what": "Between the two ends of its descents, H11 moves from O1 to Ge5 and H21 moves from O8 to O1.", "unstable_mode_per_cm": "812i", "that_mode_mostly_changes": ["O1–H11", "Ge5–H11"], "free_energy_at_25_C_kJ_per_mol": {"ωB97M-V": 54.2, "PBE0-D3(BJ)": 54.8, "r²SCAN-D4": 42.7, "LC-ωPBE-D3(BJ)": 74.3, "ωB97M-V in C-PCM": 64.5}, "energy_without_thermal_terms_by_ωB97M-V_kJ_per_mol": -8.1, "note": "By ωB97M-V, with the thermal terms, it lies under a neighbouring minimum, and so is no barrier from that side.", "centre": "Si2", "centre's_charge": 1.6, "centre's_neighbours": [{"atoms": "Si2–Ge5", "group": "GeH₃, which leaves", "length_ang": 4.12, "bond_order": 0, "charge": -0.17}, {"atoms": "Si2–O1", "group": "OH", "length_ang": 1.618, "bond_order": 0.82, "charge": -0.92, "hydrogen_bonds_accepted": 1, "angle_from_the_leaving_atom": 41}, {"atoms": "Si2–O3", "group": "OH", "length_ang": 1.666, "bond_order": 0.68, "charge": -0.86, "hydrogen_bonds_accepted": 1, "angle_from_the_leaving_atom": 88}, {"atoms": "Si2–Ge4", "group": "GeH₃", "length_ang": 2.379, "bond_order": 0.92, "charge": 0.17, "angle_from_the_leaving_atom": 153}, {"atoms": "Si2–F6", "group": "F", "length_ang": 1.626, "bond_order": 0.61, "charge": -0.59, "hydrogen_bonds_accepted": 0, "angle_from_the_leaving_atom": 79}], "other_changing_bonds": [{"atoms": "O1–H11", "length_ang": 1.17, "bond_order": 0.46}, {"atoms": "O1–H21", "length_ang": 1.496, "bond_order": 0.2}, {"atoms": "Ge5–H11", "length_ang": 1.928, "bond_order": 0.45}, {"atoms": "O8–H21", "length_ang": 1.042, "bond_order": 0.62}]}, {"point": "the products' complex", "molecules": "GeSiH₅O₂F + GeH₄ + Cl⁻ + H₃O⁺ + 2 H₂O", "free_energy_at_25_C_kJ_per_mol": {"ωB97M-V": -98.4, "PBE0-D3(BJ)": -79.6, "r²SCAN-D4": -89.3, "LC-ωPBE-D3(BJ)": -87.5, "ωB97M-V in C-PCM": -93.3}, "energy_without_thermal_terms_by_ωB97M-V_kJ_per_mol": -160.1, "centre": "Si2", "centre's_charge": 1.6, "centre's_neighbours": [{"atoms": "Si2–Ge5", "group": "GeH₄, which leaves", "length_ang": 4.415, "bond_order": 0, "charge": 0.38}, {"atoms": "Si2–O1", "group": "OH", "length_ang": 1.655, "bond_order": 0.71, "charge": -0.86, "hydrogen_bonds_accepted": 1}, {"atoms": "Si2–O3", "group": "OH", "length_ang": 1.628, "bond_order": 0.8, "charge": -0.89, "hydrogen_bonds_accepted": 1}, {"atoms": "Si2–Ge4", "group": "GeH₃", "length_ang": 2.379, "bond_order": 0.92, "charge": 0.17}, {"atoms": "Si2–F6", "group": "F", "length_ang": 1.624, "bond_order": 0.62, "charge": -0.58, "hydrogen_bonds_accepted": 0}]}], "barrier": {"at_25_C_kJ_per_mol": {"ωB97M-V": 69.7, "PBE0-D3(BJ)": 78.0, "r²SCAN-D4": 72.0, "LC-ωPBE-D3(BJ)": 97.1, "ωB97M-V in C-PCM": 85.7}, "range_over_the_methods_kJ_per_mol": 27.4, "that_range_as_percent_of_ωB97M-V's_barrier": 39, "by_ωB97M-V_it_runs": "from the separate reactants to saddle 3", "its_parts_by_ωB97M-V_kJ_per_mol": {"energy_in_a_vacuum": 18.5, "the_continuum": -27.7, "zero_point_energy": 20.6, "thermal_enthalpy": -2.5, "minus_T_times_entropy": 60.9}, "the_same_rise_by_the_structures'_B3LYP-D4_kJ_per_mol": 81.0}, "rates": [{"celsius": 25, "barrier_by_ωB97M-V_kJ_per_mol": 69.7, "log10_of_the_rate_per_second_with_1_mol_per_L_of_etchant_with_its_parts_together": {"ωB97M-V": 0.6, "PBE0-D3(BJ)": -0.9, "r²SCAN-D4": 0.2, "LC-ωPBE-D3(BJ)": -4.2, "ωB97M-V in C-PCM": -2.2}}, {"celsius": 80, "barrier_by_ωB97M-V_kJ_per_mol": 81.0, "log10_of_the_rate_per_second_with_1_mol_per_L_of_etchant_with_its_parts_together": {"ωB97M-V": 0.9, "PBE0-D3(BJ)": -0.3, "r²SCAN-D4": 0.6, "LC-ωPBE-D3(BJ)": -3.2, "ωB97M-V in C-PCM": -1.5}}], "net_reaction": {"about": "That bond's reaction with the neutral reagent, between separate molecules in the continuum with no explicit water, each at 1 mol/L but for water, which is pure. Against eight measured equilibria, ωB97M-V's net reactions are 28 kJ/mol (109%) too favourable for the four in which HF replaces a borate's OH, and 6 (47%) off on average for the rest. Against the NBS tables (Wagman et al., J. Phys. Chem. Ref. Data 11, Suppl. 2, 1982), ωB97M-V in SMD hydrates a lone HF 14 kJ/mol (43%) too weakly, and a water 4 kJ/mol (16%) too strongly, which by itself makes the side with HF too high.", "smiles": "F + O[Si](O)([GeH3])[GeH3] >> O[Si](O)(F)[GeH3] + [GeH4]", "free_energy_at_25_C_kJ_per_mol": {"ωB97M-V": -146.1, "PBE0-D3(BJ)": -128.3, "r²SCAN-D4": -145.7, "LC-ωPBE-D3(BJ)": -135.7, "CCSD(T)": -141.7, "ωB97M-V in C-PCM": -146.4}, "energy_without_thermal_terms_by_ωB97M-V_kJ_per_mol": -138.9}, "other_saddles_or_held_points": {"about": "These are the structures' own B3LYP-D4 energies, with no thermal terms, above the reactants' complex. None is on the paths above.", "list": [{"between": ["the reactants' complex", "intermediate 2"], "is_a_saddle": true, "energy_kJ_per_mol": 62.9, "changing_bonds_ang": ["Si–F 2.08", "F–H 1.35", "O–H 1.07"]}, {"between": ["intermediate 3", "an intermediate with the bond broken and a new group on the centre"], "is_a_saddle": true, "energy_kJ_per_mol": 75.7, "changing_bonds_ang": ["O–H 1.17", "O–H 1.26"]}, {"between": ["intermediate 3", "intermediate 1"], "is_a_saddle": true, "energy_kJ_per_mol": 87.8, "changing_bonds_ang": ["Si–Ge 3.35", "O–H 1.06", "O–H 1.43"]}, {"between": ["intermediate 1", "an intermediate with the bond broken and a new group on the centre"], "is_a_saddle": true, "energy_kJ_per_mol": 91.3, "changing_bonds_ang": ["Si–Ge 3.29"]}]}, "starts_in_the_search": 9689, "series": ["Si–GeH₃, with OH or GeH₃ on the centre, in which what changes is the number of GeH₃ groups on the centre", "Si(GeH₃)–GeH₃, with H or OH on the centre, in which what changes is the number of OH groups on the centre", "Si(GeH₃)–GeH₃, with OH or F on the centre, in which what changes is the number of F groups on the centre", "M(OH)₂ with two M′H₃ groups, one of which leaves, in which what changes is the elements M and M′", "Si(GeH₃)(OH)₂–GeH₃ with each etchant"], "structures_ang": {"the separate cluster": ["O -1.335 -1.035 1.150", "Si -0.541 0.064 0.185", "O -1.574 1.255 -0.349", "Ge 1.015 1.164 1.622", "Ge 0.428 -1.064 -1.697", "H -1.884 -1.717 0.731", "H -2.167 1.060 -1.092", "H 0.290 1.842 2.804", "H 2.030 0.153 2.190", "H 1.793 2.245 0.845", "H 1.190 -0.071 -2.600", "H 1.421 -2.152 -1.238", "H -0.665 -1.744 -2.552"], "the reactants' complex": ["O 0.680 1.860 -0.450", "Si 1.481 0.384 -0.395", "O 0.261 -0.718 -0.145", "Ge 2.867 0.252 1.551", "Ge 2.592 0.000 -2.485", "F -2.432 1.278 1.883", "Cl -2.215 -0.775 -1.974", "O -3.062 -2.335 0.617", "O -1.353 -0.949 1.917", "O -1.984 1.838 -0.365", "H 1.151 2.655 -0.749", "H -0.629 -0.858 1.221", "H 3.917 1.380 1.532", "H 3.604 -1.100 1.606", "H 2.007 0.401 2.824", "H 1.574 -0.042 -3.643", "H 3.354 -1.340 -2.447", "H 3.605 1.129 -2.763", "H -2.222 1.582 0.721", "H -0.455 -0.811 -0.831", "H -2.888 -1.950 -0.277", "H -2.844 -3.278 0.538", "H -1.802 -0.019 1.971", "H -2.049 -1.570 1.472", "H -0.993 1.963 -0.415", "H -2.165 1.024 -0.916"], "saddle 1": ["O -0.471 -1.131 -1.322", "Si 0.047 -0.337 0.250", "O 1.009 0.827 -0.417", "Ge 1.205 -2.230 1.129", "Ge -2.143 0.277 0.982", "F 0.567 0.421 2.229", "Cl 0.455 3.857 -0.059", "O 1.357 -2.360 -2.674", "O -1.962 0.302 -2.876", "O 0.756 2.732 2.653", "H -1.045 -0.574 -1.955", "H 0.816 1.787 -0.274", "H 2.655 -1.845 1.484", "H 1.252 -3.421 0.145", "H 0.509 -2.714 2.417", "H -2.161 1.737 1.475", "H -3.210 0.127 -0.126", "H -2.558 -0.629 2.160", "H 0.683 1.616 2.462", "H -2.689 0.641 -2.328", "H 0.247 -1.603 -1.873", "H 2.048 -1.756 -2.993", "H 1.640 2.938 3.005", "H -1.498 1.095 -3.192", "H 0.679 3.197 1.749", "H 1.813 -2.954 -2.054"], "intermediate 1": ["O 0.874 -0.201 1.406", "Si -0.575 0.694 1.316", "O -0.695 -0.033 -0.574", "Ge -2.633 -0.434 1.797", "Ge -0.481 2.884 0.338", "F -0.409 1.251 2.932", "Cl 2.316 -3.420 -1.293", "O -0.640 -2.654 -0.641", "O 2.558 -0.608 -0.460", "O 1.324 0.873 -2.220", "H 1.309 -0.147 2.273", "H -0.033 0.297 -1.229", "H -3.267 -1.175 0.601", "H -2.419 -1.463 2.931", "H -3.672 0.588 2.315", "H -0.727 3.987 1.389", "H 0.909 3.147 -0.290", "H -1.523 3.065 -0.789", "H 1.469 1.831 -2.148", "H 1.891 -0.473 0.315", "H -0.683 -1.040 -0.639", "H 0.270 -2.959 -0.880", "H 2.201 -0.038 -1.215", "H 2.494 -1.588 -0.758", "H 1.364 0.663 -3.168", "H -1.224 -3.045 -1.309"], "saddle 2": ["O 0.637 1.095 0.189", "Si -0.303 0.142 1.319", "O -1.135 -0.651 -0.052", "Ge 0.626 -1.955 2.032", "Ge -2.309 1.136 2.191", "F 0.626 0.919 2.614", "Cl 1.610 1.372 -4.018", "O 0.297 -2.040 -1.685", "O -0.292 2.123 -1.903", "O 2.087 -0.416 -1.608", "H 1.212 1.740 0.635", "H -1.752 -0.098 -0.557", "H 0.133 -3.200 1.253", "H 2.171 -1.941 1.905", "H 0.332 -2.227 3.528", "H -3.426 1.288 1.126", "H -2.914 0.268 3.323", "H -2.079 2.539 2.806", "H 1.730 0.165 -0.888", "H 0.342 1.869 -2.675", "H -0.341 -1.560 -1.045", "H 0.544 -2.873 -1.248", "H -1.167 1.736 -2.098", "H 0.071 1.687 -1.013", "H 2.021 0.137 -2.442", "H 1.280 -1.254 -1.689"], "intermediate 2": ["O 1.482 -0.073 -0.268", "Si -0.022 -0.101 -1.097", "O -1.365 -0.629 -0.167", "Ge -0.292 0.983 -3.245", "Ge 0.389 -2.382 -2.091", "F -0.309 1.492 -0.409", "Cl 0.433 -1.634 3.652", "O -1.675 -0.016 2.288", "O 1.697 0.628 2.172", "O -0.359 2.234 2.117", "H 2.049 -0.848 -0.401", "H -1.587 -0.264 1.284", "H -1.695 1.625 -3.391", "H 0.732 2.132 -3.435", "H -0.114 0.029 -4.452", "H 1.632 -2.405 -3.033", "H 0.623 -3.597 -1.135", "H -0.777 -2.852 -3.013", "H -0.396 2.252 1.133", "H -1.602 -1.563 -0.266", "H -1.298 0.917 2.363", "H 1.012 1.362 2.283", "H 1.345 -0.163 2.705", "H 1.646 0.356 1.171", "H -0.522 3.132 2.445", "H -1.024 -0.616 2.790"], "saddle 3": ["O 1.440 0.381 -0.318", "Si -0.034 0.574 -1.077", "O -1.249 -0.357 -0.417", "Ge -0.076 0.965 -3.419", "Ge 0.653 -2.449 -2.110", "F -0.442 1.999 -0.371", "Cl 0.520 -1.875 3.319", "O -1.691 -0.250 2.147", "O 1.605 0.682 2.265", "O -0.589 2.101 2.482", "H 1.910 -0.419 -0.621", "H -1.578 -0.331 1.138", "H -0.603 2.386 -3.732", "H 1.351 0.823 -3.972", "H -0.997 -0.069 -4.085", "H 0.521 -3.096 -3.556", "H 1.444 -3.659 -1.440", "H -0.798 -2.920 -1.594", "H -0.691 2.554 1.625", "H -1.281 -1.284 -0.733", "H -1.394 0.692 2.371", "H 0.843 1.323 2.448", "H 1.315 -0.216 2.657", "H 1.619 0.564 1.254", "H -0.799 2.750 3.174", "H -0.998 -0.868 2.569"], "intermediate 3": ["O -0.821 -0.550 -0.968", "Si -1.980 0.360 -0.268", "O -1.381 0.814 1.213", "Ge -2.673 2.169 -1.646", "Ge -0.034 -3.299 0.460", "F -3.250 -0.597 0.052", "Cl 1.849 3.052 -0.585", "O 1.609 0.206 -1.459", "O 2.491 -0.818 0.781", "O 1.158 1.240 1.669", "H -0.603 -1.484 -0.539", "H 2.069 -0.258 -0.683", "H -3.583 3.110 -0.836", "H -3.446 1.616 -2.855", "H -1.434 2.938 -2.130", "H -0.802 -3.881 1.725", "H 1.388 -3.197 1.204", "H 0.275 -4.701 -0.223", "H 1.408 1.932 0.962", "H -1.930 1.342 1.818", "H 0.625 -0.043 -1.354", "H 1.681 0.400 1.434", "H 3.434 -0.891 1.006", "H 2.090 -1.703 0.949", "H 0.174 1.042 1.535", "H 1.688 1.203 -1.263"], "saddle 4": ["O -0.782 -0.562 -0.934", "Si -1.931 0.349 -0.250", "O -1.330 0.855 1.219", "Ge -2.699 2.128 -1.630", "Ge -0.055 -3.261 0.396", "F -3.195 -0.605 0.121", "Cl 1.847 3.046 -0.651", "O 1.592 0.158 -1.440", "O 2.517 -0.805 0.838", "O 1.198 1.294 1.656", "H -0.542 -1.605 -0.461", "H 2.072 -0.278 -0.667", "H -3.654 3.043 -0.840", "H -3.444 1.549 -2.846", "H -1.496 2.952 -2.118", "H -0.983 -3.872 1.518", "H 1.288 -3.192 1.253", "H 0.276 -4.583 -0.401", "H 1.444 1.964 0.926", "H -1.888 1.382 1.815", "H 0.591 -0.094 -1.296", "H 1.716 0.446 1.445", "H 3.458 -0.880 1.068", "H 2.110 -1.677 1.031", "H 0.210 1.093 1.529", "H 1.677 1.156 -1.280"], "the products' complex": ["O 0.592 1.480 0.734", "Si -0.469 1.961 -0.441", "O -1.893 1.251 -0.097", "Ge 0.197 1.473 -2.672", "Ge 2.602 -1.209 -0.329", "F -0.626 3.567 -0.262", "Cl -2.874 1.050 2.769", "O -0.636 -2.385 1.408", "O -0.194 -0.244 2.592", "O -1.923 -1.501 -0.772", "H 1.538 1.690 0.667", "H -2.266 1.243 0.832", "H -0.436 2.499 -3.630", "H 1.729 1.545 -2.778", "H -0.282 0.060 -3.043", "H 3.584 -2.177 -1.014", "H 3.183 0.215 -0.368", "H 2.402 -1.640 1.135", "H -1.366 -1.553 -1.565", "H -1.994 -0.539 -0.587", "H 0.206 -2.790 1.142", "H -0.360 -1.177 2.094", "H 0.231 0.370 1.924", "H -1.110 0.161 2.764", "H 1.254 -1.238 -1.063", "H -1.088 -2.116 0.558"]}, "run_times": ["search by a learned potential (OrbMol-v2) plus a model of solvation (26 atoms): 617 s on 32 vCPUs (AMD EPYC).", "convergence of saddles, with the descents to their ends, by B3LYP-D4 in C-PCM water, in PySCF, 10 runs (26 atoms): 518 to 2,000 s each on 8 vCPUs (AMD EPYC, Intel Xeon).", "relaxation of the lowest candidates by B3LYP-D4 in C-PCM water, in PySCF, 7 runs (26 atoms): 48 to 772 s each on 8 vCPUs (AMD EPYC, Intel Xeon).", "vibrations by B3LYP-D4 in C-PCM water, in PySCF, 9 runs (26 atoms): 443 to 733 s each on 32 vCPUs (AMD EPYC, Intel Xeon).", "def2-TZVPD single points in PySCF, in four functionals in SMD water, and in ωB97M-V also in C-PCM and a vacuum, 18 runs (2 to 26 atoms): 11 to 1,208 s each on 4 vCPUs (AMD EPYC, Intel Xeon).", "search by a learned potential (OrbMol-v2) plus a model of solvation, 4 runs (13 atoms): 92 to 255 s each on 16 vCPUs (AMD EPYC, Intel Xeon).", "relaxation of the lowest candidates by B3LYP-D4 in C-PCM water, in PySCF, 10 runs (2 to 13 atoms): 12 to 258 s each on 4 vCPUs (AMD EPYC, Intel Xeon).", "vibrations by B3LYP-D4 in C-PCM water, in PySCF (13 atoms): 135 s on 16 vCPUs (AMD EPYC).", "vibrations by B3LYP-D4 in C-PCM water, in PySCF, 5 runs (2 to 13 atoms): 7 to 188 s each on 4 vCPUs (AMD EPYC, Intel Xeon).", "search by a learned potential (OrbMol-v2) plus a model of solvation, 3 runs (2 to 10 atoms): 11 to 236 s each on 4 vCPUs (AMD EPYC)."]}